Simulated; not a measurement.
{"series": "Ions by the loss of H from MoCpH(CO)ₙ, in the gas", "what_changes": "the number of CO ligands, n", "about": "These values are gathered from the members' own records, and the series may have further members that aren't given here. A pair of members is compared in the methods that have both. The methods disagree on it if two put it in opposite orders, each by more than any stated margin, and it's otherwise too close to tell if one is within that margin. Signs are counted likewise. A percentage is null where the mean size is within the margin. Agreement between methods doesn't show that they're right.", "quantities": [{"quantity": "the threshold at 0 K of dissociative attachment, with the electron on what is lost, in eV", "methods_and_checks": ["A threshold is the least energy that an electron has to bring for the parts at rest, with no barrier or resonance calculated, and a negative one means that the step gives out energy. Single points in PySCF, in a triple-zeta basis with diffuse functions (quadruple zeta for CCSD(T)), on ωB97X-D3(BJ) structures, with a shared spin–orbit shift and, unless the value is vertical, zero-point energy. A member may never have been made. Each ion has the lowest form that any start reached. Other isomers weren't searched for, and may lie lower. Thresholds of attachment aren't checked against measurements."], "members": [{"member": "e⁻ + MoCpH → MoCp + H⁻", "note": "The quintet of MoCpH lies too close to its triplet to be sure of its spin.", "ωB97M-V": 2.35, "PBE0-D3(BJ)": 2.41, "r²SCAN-D4": 2.3, "B2GP-PLYP-D3(BJ)": 2.67, "CCSD(T)": 2.48}, {"member": "e⁻ + MoCpH(CO) → MoCp(CO) + H⁻", "note": "The sextet of MoCp(CO) lies too close to its doublet to be sure of its spin. In the reference determinant of B2GP-PLYP-D3(BJ), MoCp(CO) is a mixture of spins (⟨S²⟩ is 0.91, against 0.75 for a pure doublet), which makes B2GP-PLYP-D3(BJ) less sure.", "ωB97M-V": 1.99, "PBE0-D3(BJ)": 2.01, "r²SCAN-D4": 2.0, "B2GP-PLYP-D3(BJ)": 2.18, "CCSD(T)": 2.06}, {"member": "e⁻ + MoCpH(CO)2 → MoCp(CO)2 + H⁻", "note": "The triplet of MoCpH(CO)2 lies too close to its singlet to be sure of its spin.", "ωB97M-V": 1.96, "PBE0-D3(BJ)": 2.04, "r²SCAN-D4": 1.99, "B2GP-PLYP-D3(BJ)": 2.15}, {"member": "e⁻ + MoCpH(CO)3 → MoCp(CO)3 + H⁻", "ωB97M-V": 2.08, "PBE0-D3(BJ)": 2.19, "r²SCAN-D4": 2.11, "B2GP-PLYP-D3(BJ)": 2.3}], "agreement": {"margin": 0.05, "all methods": {"on_each_member's_sign": {"agree": 4, "disagree": 0}, "on_each_pair's_order": {"agree": 5, "disagree": 0, "too_close_to_tell": 1}}, "PBE0-D3(BJ) against ωB97M-V": {"on_each_member's_sign": {"agree": 4, "disagree": 0}, "on_each_pair's_order": {"agree": 5, "disagree": 0, "too_close_to_tell": 1}, "mean_difference": 0.0675, "mean_absolute_difference_as_percent_of_the_mean_size": 3.2, "mean_absolute_difference_in_changes_between_members_as_percent_of_their_mean_size": 23.0}, "r²SCAN-D4 against ωB97M-V": {"on_each_member's_sign": {"agree": 4, "disagree": 0}, "on_each_pair's_order": {"agree": 5, "disagree": 0, "too_close_to_tell": 1}, "mean_difference": 0.005, "mean_absolute_difference_as_percent_of_the_mean_size": 1.4, "mean_absolute_difference_in_changes_between_members_as_percent_of_their_mean_size": 20.6}, "B2GP-PLYP-D3(BJ) against ωB97M-V": {"on_each_member's_sign": {"agree": 4, "disagree": 0}, "on_each_pair's_order": {"agree": 5, "disagree": 0, "too_close_to_tell": 1}, "mean_difference": 0.23, "mean_absolute_difference_as_percent_of_the_mean_size": 11.0, "mean_absolute_difference_in_changes_between_members_as_percent_of_their_mean_size": 33.3}, "CCSD(T) against ωB97M-V": {"on_each_member's_sign": {"agree": 2, "disagree": 0}, "on_each_pair's_order": {"agree": 1, "disagree": 0}, "mean_difference": 0.1, "mean_absolute_difference_as_percent_of_the_mean_size": 4.6, "mean_absolute_difference_in_changes_between_members_as_percent_of_their_mean_size": 16.7}}}, {"quantity": "the threshold at 0 K of dissociative ionisation, in eV", "methods_and_checks": ["A threshold is the least energy that an electron has to bring for the parts at rest, with no barrier or resonance calculated, and a negative one means that the step gives out energy. Single points in PySCF, in a triple-zeta basis with diffuse functions (quadruple zeta for CCSD(T)), on ωB97X-D3(BJ) structures, with a shared spin–orbit shift and, unless the value is vertical, zero-point energy. A member may never have been made. Each ion has the lowest form that any start reached. Other isomers weren't searched for, and may lie lower. The check that follows covers only the members that are marked as within it. On 16 measured thresholds of dissociative ionisation (of halomethanes, three hydrides and three carbonyls), ωB97M-V is off by a mean of 0.25 eV (2.1%), which passes the limit of 3% that was set beforehand, as do its trends."], "members": [{"member": "e⁻ + MoCpH → MoCp⁺ + H + 2 e⁻", "note": "The quintet of MoCpH lies too close to its triplet to be sure of its spin.", "ωB97M-V": 8.86, "PBE0-D3(BJ)": 8.78, "r²SCAN-D4": 8.91, "B2GP-PLYP-D3(BJ)": 8.81, "CCSD(T)": 8.97}, {"member": "e⁻ + MoCpH(CO) → MoCp(CO)⁺ + H + 2 e⁻", "ωB97M-V": 9.11, "PBE0-D3(BJ)": 9.0, "r²SCAN-D4": 9.13, "B2GP-PLYP-D3(BJ)": 9.18, "CCSD(T)": 9.28}, {"member": "e⁻ + MoCpH(CO)2 → MoCp(CO)2⁺ + H + 2 e⁻", "note": "The triplet of MoCpH(CO)2 lies too close to its singlet to be sure of its spin. The singlet of MoCp(CO)2⁺ lies too close to its triplet to be sure of its spin.", "ωB97M-V": 9.5, "PBE0-D3(BJ)": 9.54, "r²SCAN-D4": 9.69, "B2GP-PLYP-D3(BJ)": 9.7}, {"member": "e⁻ + MoCpH(CO)3 → MoCp(CO)3⁺ + H + 2 e⁻", "ωB97M-V": 9.98, "PBE0-D3(BJ)": 10.13, "r²SCAN-D4": 10.25, "B2GP-PLYP-D3(BJ)": 10.15}], "agreement": {"margin": 0.05, "all methods": {"on_each_member's_sign": {"agree": 4, "disagree": 0}, "on_each_pair's_order": {"agree": 6, "disagree": 0}}, "PBE0-D3(BJ) against ωB97M-V": {"on_each_member's_sign": {"agree": 4, "disagree": 0}, "on_each_pair's_order": {"agree": 6, "disagree": 0}, "mean_difference": 0.0, "mean_absolute_difference_as_percent_of_the_mean_size": 1.0, "mean_absolute_difference_in_changes_between_members_as_percent_of_their_mean_size": 24.0}, "r²SCAN-D4 against ωB97M-V": {"on_each_member's_sign": {"agree": 4, "disagree": 0}, "on_each_pair's_order": {"agree": 6, "disagree": 0}, "mean_difference": 0.133, "mean_absolute_difference_as_percent_of_the_mean_size": 1.4, "mean_absolute_difference_in_changes_between_members_as_percent_of_their_mean_size": 23.7}, "B2GP-PLYP-D3(BJ) against ωB97M-V": {"on_each_member's_sign": {"agree": 4, "disagree": 0}, "on_each_pair's_order": {"agree": 6, "disagree": 0}, "mean_difference": 0.0975, "mean_absolute_difference_as_percent_of_the_mean_size": 1.3, "mean_absolute_difference_in_changes_between_members_as_percent_of_their_mean_size": 22.7}, "CCSD(T) against ωB97M-V": {"on_each_member's_sign": {"agree": 2, "disagree": 0}, "on_each_pair's_order": {"agree": 1, "disagree": 0}, "mean_difference": 0.14, "mean_absolute_difference_as_percent_of_the_mean_size": 1.6, "mean_absolute_difference_in_changes_between_members_as_percent_of_their_mean_size": 24.0}}}, {"quantity": "the threshold at 0 K of dissociative attachment, with the electron on what remains, in eV", "methods_and_checks": ["A threshold is the least energy that an electron has to bring for the parts at rest, with no barrier or resonance calculated, and a negative one means that the step gives out energy. Single points in PySCF, in a triple-zeta basis with diffuse functions (quadruple zeta for CCSD(T)), on ωB97X-D3(BJ) structures, with a shared spin–orbit shift and, unless the value is vertical, zero-point energy. A member may never have been made. Each ion has the lowest form that any start reached. Other isomers weren't searched for, and may lie lower. Thresholds of attachment aren't checked against measurements."], "members": [{"member": "e⁻ + MoCpH → MoCp⁻ + H", "note": "The quintet of MoCpH lies too close to its triplet to be sure of its spin.", "ωB97M-V": 2.17, "PBE0-D3(BJ)": 2.03, "r²SCAN-D4": 1.92, "B2GP-PLYP-D3(BJ)": 2.23, "CCSD(T)": 2.08}, {"member": "e⁻ + MoCpH(CO) → MoCp(CO)⁻ + H", "note": "The methods disagree on the spin of MoCp(CO)⁻: the singlet is lower in B2GP-PLYP-D3(BJ), by up to 0.10 eV. The relaxed MoCp(CO)⁻ is taken as the quintet in every method. The triplet of MoCp(CO)⁻ lies too close to its quintet to be sure of its spin.", "ωB97M-V": 1.99, "PBE0-D3(BJ)": 1.82, "r²SCAN-D4": 1.78, "B2GP-PLYP-D3(BJ)": 2.05, "CCSD(T)": 1.98}, {"member": "e⁻ + MoCpH(CO)2 → MoCp(CO)2⁻ + H", "note": "The triplet of MoCpH(CO)2 lies too close to its singlet to be sure of its spin. ", "ωB97M-V": 1.27, "PBE0-D3(BJ)": 1.04, "r²SCAN-D4": 1.03, "B2GP-PLYP-D3(BJ)": 0.8}, {"member": "e⁻ + MoCpH(CO)3 → MoCp(CO)3⁻ + H", "ωB97M-V": 0.52, "PBE0-D3(BJ)": 0.28, "r²SCAN-D4": 0.18, "B2GP-PLYP-D3(BJ)": 0.1}], "agreement": {"margin": 0.05, "all methods": {"on_each_member's_sign": {"agree": 4, "disagree": 0}, "on_each_pair's_order": {"agree": 6, "disagree": 0}}, "PBE0-D3(BJ) against ωB97M-V": {"on_each_member's_sign": {"agree": 4, "disagree": 0}, "on_each_pair's_order": {"agree": 6, "disagree": 0}, "mean_difference": -0.195, "mean_absolute_difference_as_percent_of_the_mean_size": 13.1, "mean_absolute_difference_in_changes_between_members_as_percent_of_their_mean_size": 6.3}, "r²SCAN-D4 against ωB97M-V": {"on_each_member's_sign": {"agree": 4, "disagree": 0}, "on_each_pair's_order": {"agree": 6, "disagree": 0}, "mean_difference": -0.26, "mean_absolute_difference_as_percent_of_the_mean_size": 17.5, "mean_absolute_difference_in_changes_between_members_as_percent_of_their_mean_size": 7.1}, "B2GP-PLYP-D3(BJ) against ωB97M-V": {"on_each_member's_sign": {"agree": 4, "disagree": 0}, "on_each_pair's_order": {"agree": 6, "disagree": 0}, "mean_difference": -0.193, "mean_absolute_difference_as_percent_of_the_mean_size": 17.0, "mean_absolute_difference_in_changes_between_members_as_percent_of_their_mean_size": 36.5}, "CCSD(T) against ωB97M-V": {"on_each_member's_sign": {"agree": 2, "disagree": 0}, "on_each_pair's_order": {"agree": 1, "disagree": 0}, "mean_difference": -0.05, "mean_absolute_difference_as_percent_of_the_mean_size": 2.4, "mean_absolute_difference_in_changes_between_members_as_percent_of_their_mean_size": 44.4}}}]}